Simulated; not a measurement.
{"formula": "Li6Sr3Ta2O11", "space_group": "Pmma", "property": "relaxed structure and formation energy", "method": {"name": "r²SCAN", "program": "dft", "known_error": "On oxides and halides in our tests, it missed measured formation enthalpies by 0.07 eV per atom and volumes by 1% on average. Its competing phases and elements may have used any of our builds. Put on one zero, their energies agreed within 0.13 meV per atom in nine of ten, but about one magnetic run in fifty ended in another state."}, "notes": ["A learned potential took the relaxation's first steps, and DFT finished it. No distortion of lower symmetry was looked for, except any that an order of spins or orbitals brings, so the crystal may be unstable against one.", "The values with spin–orbit coupling rest on a further run, with no atom moved. All the others leave it out.", "The hull is built from a list of measured and predicted phases of these elements, in the same method. Most of those were relaxed by a learned potential and then loosely by DFT, which in a few left the potential's cell as it was.", "In our tests the cohesive energies of 22 transition metals missed by 0.4 eV per atom on average, and a compound carries its elements' errors in proportion.", "A label such as Li1 counts that element's sites, in the structure's order.", "The formation energy is relative to bcc Li, fcc Sr (ferromagnetic in r²SCAN, unlike the real metal; the moments lower that metal by about 8 meV per Sr atom), bcc Ta and O₂ molecules.", "Our list of phases has no other structure of this formula, so none was compared.", "In a wide-gap oxide of Ti, V, Nb, Ta, Mo or W, the gap in r²SCAN is typically 0 to 15% below the measured edge of absorption, by our tests."], "structure": {"cell": {"a": 10.566, "b": 8.329, "c": 5.816}, "sites": [["Li", "4g", 0, 0.3561, 0], ["Li", "4k", 0.25, 0.1457, 0.15], ["Li", "4k", 0.25, 0.315, 0.7813], ["Sr", "2e", 0.25, 0, 0.6166], ["Sr", "4h", 0, 0.2633, 0.5], ["Ta", "2a", 0, 0, 0], ["Ta", "2f", 0.25, 0.5, 0.2616], ["O", "2f", 0.25, 0.5, 0.9414], ["O", "4i", 0.1071, 0, 0.2813], ["O", "4j", 0.061, 0.5, 0.2511], ["O", "4k", 0.25, 0.3014, 0.4297], ["O", "8l", 0.1105, 0.1739, 0.8684]], "relaxed_in": "r²SCAN", "before_relaxation": {"source": "a measured one from the Crystallography Open Database", "space_group": "Pmma", "cell": {"a": 10.594, "b": 8.345, "c": 5.827}, "sites": [["Li", "4g", 0, 0.354, 0], ["Li", "4k", 0.25, 0.146, 0.148], ["Li", "4k", 0.25, 0.32, 0.782], ["Sr", "2e", 0.25, 0, 0.6153], ["Sr", "4h", 0, 0.2619, 0.5], ["Ta", "2a", 0, 0, 0], ["Ta", "2f", 0.25, 0.5, 0.2643], ["O", "2f", 0.25, 0.5, 0.9474], ["O", "4i", 0.1072, 0, 0.2831], ["O", "4j", 0.0609, 0.5, 0.2534], ["O", "4k", 0.25, 0.3022, 0.4295], ["O", "8l", 0.1104, 0.1731, 0.8687]]}}, "values": {"formation_energy_eV_per_atom": -2.814, "energy_above_hull_meV_per_atom": 0, "cohesive_energy_eV_per_atom": 5.63, "band_gap_eV": 4.72, "gap_is_direct": false, "least_direct_gap_eV": 4.86, "density_g_per_cm3": 5.47, "volume_Å3_per_atom": 11.63, "magnetic_order": "none", "formation_energy_with_spin_orbit_eV_per_atom": -2.813, "band_gap_with_spin_orbit_eV": 4.69, "least_direct_gap_with_spin_orbit_eV": 4.82, "dimensions_of_bonding": 3, "is_polar": false, "nearest_neighbours_Å": {"Li–O": 1.8, "Ta–O": 1.86, "Sr–O": 2.47}, "neighbours": {"Li1": "4 O (2 at 2.00 and 2 at 2.06 Å) [LiO₄, with angles of 85, 106, 111 and 122°]", "Li2": "5 O (3 at 2.08 and 2 at 2.22 Å) [distorted LiO₅ square pyramid]", "Li3": "4 O (1 at 1.80, 2 at 1.95 and 1 at 2.05 Å) [LiO₄ tetrahedron, uneven bonds, angles 98 to 124°]", "Sr1": "8 O (2 at 2.47, 4 at 2.53 and 2 at 2.74 Å)", "Sr2": "8 O at 2.53 to 2.78 Å", "Ta1": "6 O (2 at 1.99 and 4 at 2.01 Å) [TaO₆ octahedron]", "Ta2": "5 O (1 at 1.86, 2 at 1.92 and 2 at 2.00 Å) [TaO₅ trigonal bipyramid]", "O1": "2 Li at 1.80 Å and 1 Ta at 1.86 Å", "O2": "1 Ta at 1.99 Å, 2 Li at 2.08 Å and 3 Sr (1 at 2.47 and 2 at 2.78 Å)", "O3": "2 Li at 2.00 Å, 1 Ta at 2.00 Å and 2 Sr at 2.53 Å", "O4": "1 Ta at 1.92 Å, 2 Li at 2.05 and 2.08 Å and 3 Sr (2 at 2.69 and 1 at 2.74 Å)", "O5": "3 Li (1 at 1.95, 1 at 2.06 and 1 at 2.22 Å), 1 Ta at 2.01 Å and 2 Sr at 2.53 and 2.55 Å"}, "shortest_distances_of_other_pairs_Å": {"Li–Li": 2.4, "Li–Sr": 2.79, "Li–Ta": 2.97, "Sr–Ta": 3.46, "Sr–Sr": 3.5}, "lowest_mixture_of_other_formulas": [{"formula": "LiSr3TaO6", "space_group": "R-3c", "share_of_atoms": 0.5, "formation_energy_eV_per_atom": -3.08, "structure_is_from": "the Materials Project"}, {"formula": "Li8Ta2O9", "space_group": "P-1", "share_of_atoms": 0.432, "formation_energy_eV_per_atom": -2.616, "structure_is_by_analogy": true}, {"formula": "Li2O", "space_group": "Fm-3m", "share_of_atoms": 0.068, "formation_energy_eV_per_atom": -1.982, "structure_is_from": "the Materials Project"}], "energy_above_that_mixture_meV_per_atom": -9}, "measured": ["Measured at 298 K: a = 10.594 Å, b = 8.345 Å and c = 5.827 Å (Bharathy et al., Inorganic Chemistry, 2008; COD 4306193). The relaxed volume is 0.6% smaller. In the measured cell, the relaxed fractional coordinates put every atom within 0.05 Å of its measured place.", "Measured: volume 11.71 Å³/atom (298 K, diffraction)."], "notes_on_the_results": {"notes": ["Through its 4 O, Li1 shares edges with 1 Li, 2 Sr and 1 Ta, and corners with 4 Li (Li–O–Li 95 to 100°), 4 Sr and 2 Ta. Through its 5 O, Li2 shares a face with 1 Sr, edges with 2 Li, 3 Sr and 2 Ta, and corners with 3 Li (Li–O–Li 100 to 145°), 4 Sr and 1 Ta. Through its 4 O, Li3 shares a face with 1 Sr, edges with 1 Li and 2 Sr, and corners with 4 Li (Li–O–Li 95 to 145°) and 4 Ta. Through its 8 O, Sr1 shares faces with 4 Li and 4 Sr, edges with 2 Li and 2 Ta, and corners with 4 Li and 4 Ta. Through its 8 O, Sr2 shares faces with 2 Sr, edges with 6 Li, 2 Sr and 4 Ta, and corners with 6 Li and 2 Sr. Through its 6 O, Ta1 shares edges with 6 Li and 6 Sr, and corners with 4 Li and 2 Sr. Through its 5 O, Ta2 shares edges with 4 Sr, and corners with 10 Li and 2 Sr.", "The relaxed crystal is itself among the listed phases, one from the Materials Project, and the Materials Project or the COD lists a sample in its space group.", "No moments survive from a start with parallel spins.", "The band gap is indirect, from Γ to the zone-boundary point k = (0, 0, 0.5). The least direct gap lies at Γ. Here k is in the reciprocal axes of the conventional cell."]}, "run_times": {"relaxation_and_ground_state": ["The learned potential PET-MAD, first guess at the structure, which DFT may not use (44 atoms): 15 s on 4 vCPUs (AMD EPYC).", "r²SCAN single point, 2 runs (44 atoms): 13 s (24 k-points, spin-polarised) and 19 s (90 k-points) on 16 vCPUs (AMD EPYC).", "r²SCAN single point (44 atoms, 12 k-points): 13 s on 4 vCPUs (AMD EPYC).", "r²SCAN relaxation (44 atoms, 24 k-points, 5 steps): 15 s on 16 vCPUs (AMD EPYC).", "r²SCAN single point with band energies, 2 runs (44 atoms, 24 k-points): 11 s (bands at 8 k-points) and 26 s (bands at 59 k-points) on 16 vCPUs (AMD EPYC).", "r²SCAN+SOC single point with band energies (44 atoms, 12 k-points, bands at 13 k-points): 28 s on 16 vCPUs (AMD EPYC).", "Together these used 32 vCPU-minutes."]}}